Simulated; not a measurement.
{"formula": "Sm2Co3Ge5", "space_group": "Ibam", "property": "Bader charges", "method": {"name": "r²SCAN, with Bader's analysis of the density", "program": "our DFT code", "known_error": "In our tests on ten compounds of lanthanides with 4f in the core, our DFT code's charge on the lanthanide was 0.03 to 0.08 e higher than VASP's, and no other element's differed by more."}, "notes": ["Sites are numbered by element in the order of the structure's list, and are given only where an element's atoms differ by 0.05 e or more.", "A Bader charge is not an oxidation state: in a salt it's usually smaller, and in an alloy it also counts how the atoms share the space.", "Our own script averages the atoms' charges, and gives any maximum of the density on a bond between two like atoms of a non-metal or metalloid to those atoms.", "Electrons between the atoms, as in an electride, count as an atom's unless the density has a maximum there.", "The remaining notes are on the crystal's structure and ground state.", "Sm is calculated as trivalent, with its 4f electrons held in the core, so their moment and levels are left out. Its PAW file is pslibrary's, regenerated with an added f projector that was set by agreement with VASP.", "r²SCAN can give a metal moments that are too large, or that the real one lacks, and can choose the wrong order."], "caution": "The crystal's structure or ground state is in some doubt; see the notes after the results.", "structure": {"cell": {"a": 9.666, "b": 11.714, "c": 5.836}, "sites": [["Sm", "8j", 0.2366, 0.3658, 0], ["Co", "4a", 0, 0, 0.25], ["Co", "8j", 0.1066, 0.6375, 0], ["Ge", "4b", 0.5, 0, 0.25], ["Ge", "8g", 0, 0.2321, 0.25], ["Ge", "8j", 0.1599, 0.097, 0]], "relaxed_in": "r²SCAN", "starting_structure": "a calculated one from the Materials Project"}, "values": {"mean_charges_e": {"Sm": 1.55, "Co": -0.37, "Ge": -0.39}, "charges_of_unlike_sites_e": {"Co1": -0.16, "Co2": -0.48, "Ge1": -0.31, "Ge2": -0.37, "Ge3": -0.46}, "mean_basin_volumes_Å3": {"Sm": 17.5, "Co": 13.9, "Ge": 17.7}}, "ground_state": {"method": "r²SCAN", "program": "our DFT code", "energy_above_hull_meV_per_atom": 0, "magnetic_order_without_4f_moments": "ferromagnetic", "kind_of_order_is_decided_in_this_method": false}, "notes_on_the_results": {"notes": ["The remaining notes are on the crystal's structure and ground state.", "The crystal's relaxation began in space group C2/c with 20 atoms in the primitive cell, and ended within 0.03 Å of the higher symmetry of space group Ibam.", "The magnetic order is undecided, since the lowest states are too close to rank with confidence."]}, "run_times": {"this_property": ["Our DFT code, r²SCAN single point with Bader charges (20 atoms, 324 k-points, spin-polarised): 3.2 min on 16 vCPUs (AMD EPYC)."]}}